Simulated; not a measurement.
{"material": "NbB on AlN(10-10)", "family": "contacts to nitride semiconductors", "design": {"semiconductor": "AlN", "face": "(10-10)", "contact": "NbB"}, "name": "NbB on AlN(10-10)", "semiconductor": "AlN", "semiconductor_face": "(10-10)", "contact": "NbB", "contact_structure": "relaxed from COD 1511254", "contact_space_group": "Cmcm", "spin": "none, so any magnetic order is left out", "terminating_element": null, "segregated_element": null, "method": "Periodic cells of alternating semiconductor and contact, each with two interfaces and its own orientation of the contact, which takes the strain. The learned potential PET-MAD chose each cell's endings and arrangement. Our DFT code then relaxed all but the semiconductor's middle in r²SCAN (PAW, 480 eV). A barrier joins r²SCAN's Fermi level to the bulk's HSE06 band edges through the electrostatic potential in that middle, with spin–orbit coupling in the valence edge. It and the interface energy are means of the cell's two interfaces. The interface energy is against the bulk semiconductor and the strained contact, whose strain energy is the learned potential's, at the chemical potentials given, which are in the middle of any range that is left free, and against the pure element for any added atoms. That with no reservoir has each cell at the potentials that favour it least, of those that the two crystals allow. A relaxation has settled once its forces are under 0.12 eV/Å and the next step promises under 0.03 eV, or once they are under 0.35 eV/Å and two steps have gained under 0.03 eV.", "check_against_measurements": {"summary": "This method failed its comparison with measurements on such contacts. Against published electron barriers of 13 contacts on GaN and AlN, it was 1.16 eV off (root mean square), though studies of n-type and p-type layers differ by more than that among themselves. Within one study, the difference between two contacts was 1.00 eV off, which is worse than the 0.42 eV of predicting none. AlGaN₂, BN, most compounds and interface energies are unchecked. That comparison came before the search was made to favour stoichiometric faces, and a rerun of most of its cases was still worse than predicting none. The calculated gaps of GaN and AlN are 3.15 and 5.61 eV, against a measured 3.43 (Liu et al., MRS Proceedings) and 6.02 (Physical Review B 82, 075208, 2010). So these values are this method's, and aren't known to be a real contact's.", "properties": {}}, "notes": ["every interface is clean and at 0 K; the search lets the outer 3 to 4 Å of each crystal mix, which for a reactive metal can take up most or all of the contact, as that may be only 11 Å thick", "the search is short and can miss the lowest arrangement, and the barriers have no image lowering or band bending", "the k-mesh is shifted to leave out the zone's centre, so states at a band's very edge aren't sampled; a negative barrier means that the Fermi level lies in the band, and its size is rough", "VASP supplied the band edges' small steps from the k-mesh to the true extrema, and the spin–orbit shift", "in choosing the cells, any more or less N than a stoichiometric face has was priced at whichever end of the semiconductor's range of chemical potentials favours it least"], "electron_barrier_eV": 2.74, "hole_barrier_eV": 2.87, "hse06_band_gap_eV": 5.61, "interface_energy_J_per_m2": 2.57, "interface_energy_with_no_reservoir_J_per_m2": 3.18, "values_are": "means over the cells", "cells_without_a_result": 0, "barrier_standard_error_eV": 0.19, "barrier_standard_error_is": "from the 0.27 eV by which such a contact's cells usually scatter", "chemical_potentials_against_the_elements_eV": {"Al": -1.63, "N": -1.63, "Nb": -0.85, "B": -0.85}, "cells": [{"contact_face": "(010)", "contact_strains_percent": [0.5, -1.9], "area_angstrom2": 61.8, "formula": "Al80B39N80Nb36", "electron_barrier_eV": 2.74, "hole_barrier_eV": 2.87, "interface_energy_J_per_m2": 2.74, "rough_electron_barriers_at_the_semiconductors_upper_and_lower_faces_from_the_field_in_its_middle_eV": [2.59, 2.89], "k_mesh": [4, 4, 1], "largest_force_eV_per_angstrom": 0.099, "relaxation_settled": true, "thickest_mixed_layer_angstrom": 0.0, "contact_atoms": 75, "contact_atoms_over_3.6_angstrom_from_the_semiconductors": 48, "structure_from_the_learned_potential": {"lattice_angstrom": [[6.212, 0.0, 0.0], [0.0, 9.947, 0.0], [0.008, -4.062, 40.87]], "species": ["Nb", "Nb", "Nb", "Nb", "Nb", "Nb", "B", "B", "B", "B", "B", "B", "B", "B", "B", "B", "B", "B", "Nb", "Nb", "Nb", "Nb", "Nb", "Nb", "B", "N", "N", "Al", "Al", "Al", "N", "N", "Al", "Al", "Al", "N", "N", "N", "Al", "N", "Al", "N", "N", "Al", "Al", "N", "N", "Al", "Al", "Al", "Al", "N", "N", "N", "N", "Al", "Al", "N", "N", "N", "N", "Al", "Al", "Al", "Al", "Al", "N", "Al", "N", "Al", "N", "Al", "N", "Al", "N", "Al", "N", "Al", "N", "Al", "N", "Al", "N", "Al", "N", "Al", "N", "Al", "N", "Al", "N", "Al", "N", "Al", "N", "Al", "N", "Al", "N", "Al", "N", "Al", "N", "Al", "N", "Al", "N", "Al", "N", "Al", "N", "Al", "N", "Al", "N", "Al", "N", "Al", "N", "Al", "N", "Al", "N", "Al", "N", "Al", "N", "Al", "N", "Al", "N", "Al", "N", "Al", "N", "Al", "N", "Al", "N", "Al", "N", "Al", "N", "Al", "N", "Al", "Al", "Al", "Al", "N", "N", "N", "N", "Al", "Al", "N", "N", "N", "N", "Al", "Al", "N", "N", "Al", "Al", "Al", "Al", "N", "N", "Al", "Al", "N", "N", "N", "N", "Al", "Al", "N", "N", "Al", "Al", "Al", "Al", "N", "N", "B", "B", "Nb", "Nb", "Nb", "Nb", "Nb", "Nb", "B", "B", "B", "B", "B", "B", "B", "B", "B", "B", "B", "B", "Nb", "Nb", "Nb", "Nb", "Nb", "Nb", "Nb", "Nb", "Nb", "Nb", "Nb", "Nb", "B", "B", "B", "B", "B", "B", "B", "B", "B", "B", "B", "B", "Nb", "Nb", "Nb", "Nb", "Nb", "Nb"], "cartesian_positions_angstrom": [[3.103, 8.157, -17.392], [-0.003, 8.168, -17.37], [3.102, 1.591, -17.287], [-0.004, 1.595, -17.272], [3.102, 4.828, -17.246], [-0.004, 4.83, -17.242], [1.558, 9.855, -16.649], [4.647, 9.855, -16.648], [1.55, 6.495, -16.563], [4.656, 6.496, -16.562], [4.655, 3.2, -16.35], [1.55, 3.2, -16.35], [3.104, 9.805, -15.71], [-0.002, 9.85, -15.691], [3.103, 6.528, -15.619], [-0.002, 6.54, -15.616], [3.103, 3.201, -15.438], [6.209, 3.189, -15.42], [4.651, 8.204, -14.9], [1.56, 8.203, -14.9], [4.608, 1.378, -14.598], [1.603, 1.379, -14.597], [4.662, 4.978, -14.521], [1.548, 4.978, -14.52], [0.001, 9.708, -13.925], [3.108, 1.107, -13.07], [-0.002, 0.92, -13.033], [0.002, 3.045, -12.98], [0.001, 7.134, -12.962], [3.106, 7.102, -12.958], [-0.0, 5.161, -12.952], [3.106, 5.15, -12.942], [3.108, 3.064, -12.931], [3.104, 0.086, -11.411], [-0.002, 9.986, -11.295], [3.104, 8.047, -11.298], [-0.001, 8.03, -11.268], [6.209, 3.088, -11.121], [-0.002, 4.957, -11.08], [3.103, 3.117, -11.071], [3.104, 4.966, -11.06], [1.561, 0.563, -10.39], [4.647, 0.563, -10.39], [4.653, 7.507, -10.327], [1.556, 7.507, -10.327], [1.548, 5.607, -10.271], [4.66, 5.607, -10.271], [1.55, 2.456, -10.28], [4.656, 2.456, -10.279], [4.651, 9.953, -8.552], [1.558, 9.953, -8.552], [4.655, 8.064, -8.539], [1.555, 8.065, -8.538], [1.547, 3.077, -8.502], [4.662, 3.077, -8.502], [1.55, 4.982, -8.474], [4.659, 4.982, -8.474], [-0.001, 0.591, -7.654], [3.105, 0.596, -7.647], [3.104, 5.575, -7.61], [-0.001, 5.578, -7.608], [-0.001, 7.48, -7.628], [3.105, 7.477, -7.624], [3.105, 2.494, -7.609], [-0.001, 2.488, -7.606], [3.106, 0.014, -5.833], [3.106, 8.062, -5.838], [3.106, 4.985, -5.814], [3.106, 3.087, -5.828], [6.212, 0.013, -5.836], [6.212, 8.062, -5.839], [6.212, 4.986, -5.814], [6.212, 3.086, -5.826], [1.553, 7.475, -4.931], [1.553, 5.576, -4.931], [1.553, 2.501, -4.931], [1.553, 0.602, -4.931], [4.659, 7.475, -4.931], [4.659, 5.576, -4.931], [4.659, 2.501, -4.931], [4.659, 0.602, -4.931], [4.659, 0.014, -3.138], [4.659, 8.062, -3.138], [4.659, 4.988, -3.138], [4.659, 3.089, -3.138], [1.553, 0.014, -3.138], [1.553, 8.062, -3.138], [1.553, 4.988, -3.138], [1.553, 3.089, -3.138], [3.106, 7.475, -2.242], [3.106, 5.576, -2.242], [3.106, 2.501, -2.242], [3.106, 0.602, -2.242], [6.212, 7.475, -2.242], [6.212, 5.576, -2.242], [6.212, 2.501, -2.242], [6.212, 0.602, -2.242], [6.212, 0.014, -0.448], [6.212, 8.062, -0.448], [6.212, 4.988, -0.448], [6.212, 3.089, -0.448], [3.106, 0.014, -0.448], [3.106, 8.062, -0.448], [3.106, 4.988, -0.448], [3.106, 3.089, -0.448], [4.659, 7.475, 0.448], [4.659, 5.576, 0.448], [4.659, 2.501, 0.448], [4.659, 0.602, 0.448], [1.553, 7.475, 0.448], [1.553, 5.576, 0.448], [1.553, 2.501, 0.448], [1.553, 0.602, 0.448], [1.553, 0.014, 2.242], [1.553, 8.062, 2.242], [1.553, 4.988, 2.242], [1.553, 3.089, 2.242], [4.659, 0.014, 2.242], [4.659, 8.062, 2.242], [4.659, 4.988, 2.242], [4.659, 3.089, 2.242], [6.212, 7.475, 3.138], [6.212, 5.576, 3.138], [6.212, 2.501, 3.138], [6.212, 0.602, 3.138], [3.106, 7.475, 3.138], [3.106, 5.576, 3.138], [3.106, 2.501, 3.138], [3.106, 0.602, 3.138], [3.106, 0.014, 4.931], [3.106, 8.062, 4.931], [3.106, 4.988, 4.931], [3.106, 3.089, 4.931], [6.212, 0.014, 4.931], [6.212, 8.062, 4.931], [6.212, 4.988, 4.931], [6.212, 3.089, 4.931], [1.553, 7.473, 5.815], [1.553, 5.574, 5.83], [1.553, 2.501, 5.831], [1.553, 0.604, 5.838], [4.659, 7.473, 5.815], [4.659, 5.574, 5.83], [4.659, 2.501, 5.831], [4.659, 0.603, 5.838], [4.66, 4.982, 7.612], [1.554, 4.982, 7.612], [4.66, 9.965, 7.623], [1.554, 9.965, 7.623], [1.554, 8.064, 7.612], [4.66, 8.064, 7.612], [1.554, 3.084, 7.646], [4.66, 3.084, 7.646], [0.002, 7.469, 8.478], [3.107, 7.469, 8.478], [3.107, 5.566, 8.513], [0.001, 5.566, 8.513], [6.213, 0.607, 8.535], [3.107, 0.607, 8.535], [6.214, 2.495, 8.537], [3.108, 2.495, 8.537], [0.002, 8.089, 10.277], [3.108, 8.089, 10.277], [3.108, 4.956, 10.295], [0.002, 4.956, 10.295], [0.002, 9.985, 10.32], [3.108, 9.985, 10.32], [0.003, 3.06, 10.375], [3.109, 3.06, 10.375], [4.661, 7.458, 11.088], [1.556, 7.458, 11.088], [4.66, 5.59, 11.13], [1.554, 5.59, 11.13], [1.554, 0.58, 11.269], [4.66, 0.58, 11.269], [1.556, 2.533, 11.298], [4.662, 2.533, 11.298], [4.663, 7.678, 12.964], [1.557, 7.678, 12.964], [4.662, 9.648, 12.975], [1.556, 9.648, 12.975], [4.666, 5.586, 12.991], [1.56, 5.586, 12.991], [1.56, 3.435, 13.041], [4.665, 3.435, 13.042], [1.558, 2.305, 13.943], [4.664, 2.305, 13.943], [0.002, 7.525, 14.548], [3.107, 7.525, 14.548], [3.108, 3.965, 14.655], [0.002, 3.965, 14.655], [0.002, 0.815, 14.905], [3.108, 0.815, 14.905], [4.66, 5.767, 15.463], [1.554, 5.767, 15.463], [1.554, 9.09, 15.635], [4.66, 9.09, 15.635], [4.66, 2.455, 15.721], [1.554, 2.455, 15.721], [3.107, 5.774, 16.388], [6.213, 5.774, 16.388], [0.001, 9.061, 16.583], [3.107, 9.061, 16.583], [3.108, 2.472, 16.682], [0.002, 2.471, 16.682], [1.556, 7.402, 17.276], [4.662, 7.402, 17.276], [4.662, 4.163, 17.311], [1.556, 4.163, 17.311], [1.556, 0.779, 17.399], [4.662, 0.779, 17.399], [0.003, 5.782, 19.142], [0.003, 2.459, 19.188], [0.003, 9.078, 19.183], [3.109, 5.782, 19.142], [3.109, 2.459, 19.189], [3.109, 9.078, 19.184], [4.663, 4.121, 19.923], [4.662, 0.788, 19.966], [4.662, 7.434, 19.939], [1.556, 4.121, 19.923], [1.556, 0.788, 19.966], [1.556, 7.434, 19.939], [0.004, 4.123, 20.932], [0.003, 0.79, 20.976], [0.003, 7.434, 20.951], [3.11, 4.123, 20.928], [3.109, 0.79, 20.975], [3.109, 7.435, 20.951], [4.664, 2.449, 21.717], [4.663, 9.087, 21.752], [4.664, 5.783, 21.696], [1.557, 2.449, 21.717], [1.557, 9.087, 21.752], [1.557, 5.783, 21.696]]}, "structure_relaxed_in_r2scan": {"lattice_angstrom": [[6.212, 0.0, 0.0], [0.0, 9.947, 0.0], [0.002, -4.068, 40.871]], "species": ["Nb", "Nb", "Nb", "Nb", "Nb", "Nb", "B", "B", "B", "B", "B", "B", "B", "B", "B", "B", "B", "B", "Nb", "Nb", "Nb", "Nb", "Nb", "Nb", "B", "N", "N", "Al", "Al", "Al", "N", "N", "Al", "Al", "Al", "N", "N", "N", "Al", "N", "Al", "N", "N", "Al", "Al", "N", "N", "Al", "Al", "Al", "Al", "N", "N", "N", "N", "Al", "Al", "N", "N", "N", "N", "Al", "Al", "Al", "Al", "Al", "N", "Al", "N", "Al", "N", "Al", "N", "Al", "N", "Al", "N", "Al", "N", "Al", "N", "Al", "N", "Al", "N", "Al", "N", "Al", "N", "Al", "N", "Al", "N", "Al", "N", "Al", "N", "Al", "N", "Al", "N", "Al", "N", "Al", "N", "Al", "N", "Al", "N", "Al", "N", "Al", "N", "Al", "N", "Al", "N", "Al", "N", "Al", "N", "Al", "N", "Al", "N", "Al", "N", "Al", "N", "Al", "N", "Al", "N", "Al", "N", "Al", "N", "Al", "N", "Al", "N", "Al", "N", "Al", "N", "Al", "Al", "Al", "Al", "N", "N", "N", "N", "Al", "Al", "N", "N", "N", "N", "Al", "Al", "N", "N", "Al", "Al", "Al", "Al", "N", "N", "Al", "Al", "N", "N", "N", "N", "Al", "Al", "N", "N", "Al", "Al", "Al", "Al", "N", "N", "B", "B", "Nb", "Nb", "Nb", "Nb", "Nb", "Nb", "B", "B", "B", "B", "B", "B", "B", "B", "B", "B", "B", "B", "Nb", "Nb", "Nb", "Nb", "Nb", "Nb", "Nb", "Nb", "Nb", "Nb", "Nb", "Nb", "B", "B", "B", "B", "B", "B", "B", "B", "B", "B", "B", "B", "Nb", "Nb", "Nb", "Nb", "Nb", "Nb"], "cartesian_positions_angstrom": [[3.105, 8.171, -17.363], [-0.001, 8.191, -17.347], [3.105, 1.596, -17.296], [-0.001, 1.603, -17.299], [3.105, 4.868, -17.26], [-0.001, 4.858, -17.246], [1.562, 9.881, -16.637], [4.648, 9.881, -16.636], [1.546, 6.515, -16.514], [4.664, 6.515, -16.513], [4.659, 3.218, -16.36], [1.551, 3.218, -16.36], [3.105, 9.834, -15.68], [-0.001, 9.878, -15.696], [3.105, 6.518, -15.6], [-0.001, 6.554, -15.578], [3.105, 3.234, -15.459], [6.211, 3.202, -15.437], [4.625, 8.234, -14.902], [1.585, 8.234, -14.902], [4.619, 1.419, -14.599], [1.591, 1.418, -14.599], [4.658, 4.952, -14.526], [1.551, 4.952, -14.526], [-0.001, 9.716, -13.923], [3.105, 1.156, -13.063], [-0.001, 0.923, -13.023], [-0.001, 3.052, -12.955], [-0.001, 7.124, -12.996], [3.105, 7.09, -12.99], [-0.001, 5.156, -12.947], [3.105, 5.139, -12.944], [3.105, 3.063, -12.893], [3.105, 0.088, -11.45], [-0.001, 9.978, -11.299], [3.105, 8.047, -11.308], [-0.001, 8.031, -11.275], [6.211, 3.096, -11.08], [-0.001, 4.961, -11.081], [3.105, 3.137, -11.025], [3.105, 4.978, -11.062], [1.566, 0.565, -10.388], [4.645, 0.565, -10.388], [4.652, 7.518, -10.346], [1.558, 7.518, -10.346], [1.548, 5.621, -10.268], [4.663, 5.621, -10.268], [1.554, 2.458, -10.275], [4.657, 2.458, -10.275], [4.65, 9.956, -8.566], [1.561, 9.956, -8.566], [4.656, 8.069, -8.537], [1.555, 8.069, -8.537], [1.548, 3.081, -8.485], [4.663, 3.081, -8.485], [1.551, 4.986, -8.489], [4.66, 4.986, -8.489], [-0.0, 0.594, -7.652], [3.106, 0.6, -7.643], [3.106, 5.579, -7.608], [-0.0, 5.582, -7.606], [-0.0, 7.484, -7.637], [3.106, 7.481, -7.634], [3.106, 2.497, -7.61], [-0.0, 2.491, -7.607], [3.106, 0.014, -5.842], [3.106, 8.062, -5.833], [3.106, 4.987, -5.822], [3.106, 3.089, -5.818], [6.212, 0.013, -5.846], [6.212, 8.062, -5.834], [6.212, 4.987, -5.822], [6.212, 3.088, -5.817], [1.553, 7.475, -4.931], [1.553, 5.576, -4.931], [1.553, 2.501, -4.931], [1.553, 0.602, -4.931], [4.659, 7.475, -4.931], [4.659, 5.576, -4.931], [4.659, 2.501, -4.931], [4.659, 0.602, -4.931], [4.659, 0.014, -3.138], [4.659, 8.062, -3.138], [4.659, 4.988, -3.138], [4.659, 3.089, -3.138], [1.553, 0.014, -3.138], [1.553, 8.062, -3.138], [1.553, 4.988, -3.138], [1.553, 3.089, -3.138], [3.106, 7.475, -2.242], [3.106, 5.576, -2.242], [3.106, 2.501, -2.242], [3.106, 0.602, -2.242], [6.212, 7.475, -2.242], [6.212, 5.576, -2.242], [6.212, 2.501, -2.242], [6.212, 0.602, -2.242], [6.212, 0.014, -0.448], [6.212, 8.062, -0.448], [6.212, 4.988, -0.448], [6.212, 3.089, -0.448], [3.106, 0.014, -0.448], [3.106, 8.062, -0.448], [3.106, 4.988, -0.448], [3.106, 3.089, -0.448], [4.659, 7.475, 0.448], [4.659, 5.576, 0.448], [4.659, 2.501, 0.448], [4.659, 0.602, 0.448], [1.553, 7.475, 0.448], [1.553, 5.576, 0.448], [1.553, 2.501, 0.448], [1.553, 0.602, 0.448], [1.553, 0.014, 2.242], [1.553, 8.062, 2.242], [1.553, 4.988, 2.242], [1.553, 3.089, 2.242], [4.659, 0.014, 2.242], [4.659, 8.062, 2.242], [4.659, 4.988, 2.242], [4.659, 3.089, 2.242], [6.212, 7.475, 3.138], [6.212, 5.576, 3.138], [6.212, 2.501, 3.138], [6.212, 0.602, 3.138], [3.106, 7.475, 3.138], [3.106, 5.576, 3.138], [3.106, 2.501, 3.138], [3.106, 0.602, 3.138], [3.106, 0.014, 4.931], [3.106, 8.062, 4.931], [3.106, 4.988, 4.931], [3.106, 3.089, 4.931], [6.212, 0.014, 4.931], [6.212, 8.062, 4.931], [6.212, 4.988, 4.931], [6.212, 3.089, 4.931], [1.553, 7.473, 5.822], [1.553, 5.574, 5.824], [1.553, 2.5, 5.838], [1.553, 0.602, 5.832], [4.659, 7.473, 5.822], [4.659, 5.574, 5.824], [4.659, 2.5, 5.838], [4.659, 0.602, 5.832], [4.659, 4.981, 7.616], [1.553, 4.981, 7.616], [4.659, 9.964, 7.629], [1.553, 9.964, 7.629], [1.553, 8.062, 7.61], [4.659, 8.062, 7.61], [1.553, 3.083, 7.642], [4.659, 3.083, 7.642], [0.0, 7.468, 8.495], [3.106, 7.468, 8.495], [3.106, 5.565, 8.503], [0.0, 5.565, 8.503], [6.212, 0.605, 8.527], [3.106, 0.605, 8.527], [6.212, 2.494, 8.55], [3.106, 2.494, 8.55], [0.001, 8.092, 10.275], [3.107, 8.092, 10.275], [3.107, 4.956, 10.297], [0.001, 4.956, 10.297], [0.001, 9.985, 10.329], [3.107, 9.985, 10.329], [0.001, 3.058, 10.371], [3.107, 3.058, 10.371], [4.66, 7.466, 11.104], [1.554, 7.466, 11.104], [4.66, 5.599, 11.1], [1.554, 5.599, 11.1], [1.553, 0.572, 11.255], [4.66, 0.572, 11.255], [1.554, 2.516, 11.312], [4.66, 2.516, 11.312], [4.659, 7.681, 12.973], [1.555, 7.681, 12.973], [4.658, 9.679, 13.005], [1.556, 9.679, 13.005], [4.66, 5.57, 12.972], [1.554, 5.57, 12.972], [1.554, 3.446, 13.043], [4.66, 3.446, 13.043], [1.556, 2.291, 13.915], [4.658, 2.291, 13.915], [0.001, 7.509, 14.56], [3.107, 7.51, 14.561], [3.107, 3.999, 14.651], [0.001, 4.001, 14.652], [0.001, 0.844, 14.936], [3.107, 0.844, 14.934], [4.66, 5.793, 15.49], [1.554, 5.793, 15.49], [1.555, 9.103, 15.615], [4.66, 9.103, 15.615], [4.66, 2.473, 15.724], [1.555, 2.473, 15.724], [3.107, 5.771, 16.385], [6.213, 5.77, 16.384], [0.001, 9.066, 16.553], [3.107, 9.068, 16.556], [3.107, 2.493, 16.686], [0.001, 2.493, 16.687], [1.554, 7.432, 17.296], [4.661, 7.432, 17.296], [4.661, 4.159, 17.356], [1.554, 4.159, 17.356], [1.555, 0.781, 17.397], [4.66, 0.781, 17.397], [0.001, 5.8, 19.168], [0.001, 2.483, 19.202], [0.001, 9.099, 19.205], [3.107, 5.801, 19.168], [3.107, 2.485, 19.199], [3.107, 9.096, 19.199], [4.66, 4.141, 19.945], [4.66, 0.809, 19.971], [4.659, 7.449, 19.939], [1.554, 4.141, 19.945], [1.555, 0.809, 19.971], [1.555, 7.449, 19.939], [0.002, 4.14, 20.949], [0.002, 0.808, 20.972], [0.002, 7.454, 20.955], [3.107, 4.138, 20.946], [3.107, 0.808, 20.97], [3.107, 7.453, 20.95], [4.661, 2.464, 21.719], [4.66, 9.104, 21.74], [4.661, 5.811, 21.699], [1.554, 2.464, 21.719], [1.554, 9.104, 21.74], [1.554, 5.811, 21.699]]}}, {"contact_face": "(110)", "contact_strains_percent": [6.4, -1.9], "area_angstrom2": 30.9, "formula": "Al36B16N36Nb20", "electron_barrier_eV": 2.75, "hole_barrier_eV": 2.86, "interface_energy_J_per_m2": 2.4, "k_mesh": [6, 6, 1], "largest_force_eV_per_angstrom": 0.097, "relaxation_settled": true, "thickest_mixed_layer_angstrom": 0.0, "contact_atoms": 36, "contact_atoms_over_3.6_angstrom_from_the_semiconductors": 28, "structure_from_the_learned_potential": {"lattice_angstrom": [[3.106, 4.974, 0.0], [-3.106, 4.974, 0.0], [0.006, 4.907, 39.45]], "species": ["Nb", "Nb", "B", "B", "B", "B", "Nb", "Nb", "Nb", "Nb", "Al", "Al", "N", "N", "N", "N", "Al", "Al", "Al", "Al", "N", "N", "N", "N", "Al", "Al", "Al", "N", "Al", "N", "Al", "N", "Al", "N", "Al", "N", "Al", "N", "Al", "N", "Al", "N", "Al", "N", "Al", "N", "Al", "N", "Al", "N", "Al", "N", "Al", "N", "Al", "N", "Al", "N", "Al", "N", "Al", "N", "Al", "N", "Al", "N", "Al", "Al", "N", "N", "N", "N", "Al", "Al", "Al", "Al", "N", "N", "N", "N", "Al", "Al", "Nb", "Nb", "Nb", "Nb", "B", "B", "B", "B", "Nb", "Nb", "Nb", "Nb", "B", "B", "B", "B", "Nb", "Nb", "Nb", "Nb", "B", "B", "B", "B", "Nb", "Nb"], "cartesian_positions_angstrom": [[-0.008, 6.625, -16.194], [-0.008, 1.651, -16.194], [-0.009, 8.989, -15.322], [-0.009, 4.015, -15.322], [-1.56, 3.096, -14.982], [1.546, 3.096, -14.982], [1.547, 5.356, -14.068], [-1.559, 5.356, -14.068], [-0.004, 2.902, -13.188], [-0.004, 7.875, -13.188], [-0.001, 0.072, -11.287], [-0.001, 5.045, -11.287], [-0.002, 3.109, -11.168], [-0.002, 8.082, -11.168], [-1.554, 5.583, -10.345], [1.552, 5.583, -10.345], [1.551, 7.472, -10.287], [-1.555, 7.472, -10.287], [-1.554, 4.978, -8.515], [1.552, 4.978, -8.515], [1.552, 3.082, -8.517], [-1.554, 3.082, -8.517], [-0.001, 5.571, -7.632], [-0.001, 0.598, -7.633], [-0.001, 7.467, -7.61], [-0.001, 2.494, -7.61], [0.0, 4.987, -5.821], [-0.0, 3.089, -5.833], [0.0, 0.014, -5.821], [-0.0, 8.062, -5.833], [-1.553, 2.501, -4.931], [1.553, 5.576, -4.931], [1.553, 2.501, -4.931], [-1.553, 5.576, -4.931], [1.553, 4.988, -3.138], [1.553, 3.089, -3.138], [-1.553, 4.988, -3.138], [-1.553, 3.089, -3.138], [0.0, 2.501, -2.242], [0.0, 0.602, -2.242], [0.0, 7.475, -2.242], [0.0, 5.576, -2.242], [0.0, 0.014, -0.448], [0.0, 8.062, -0.448], [0.0, 4.988, -0.448], [0.0, 3.089, -0.448], [1.553, 2.501, 0.448], [-1.553, 5.576, 0.448], [-1.553, 2.501, 0.448], [1.553, 5.576, 0.448], [-1.553, 4.988, 2.242], [-1.553, 3.089, 2.242], [1.553, 4.988, 2.242], [1.553, 3.089, 2.242], [0.0, 7.475, 3.138], [0.0, 5.576, 3.138], [0.0, 2.501, 3.138], [0.0, 0.602, 3.138], [0.0, 4.988, 4.931], [0.0, 3.089, 4.931], [0.0, 0.014, 4.931], [0.0, 8.062, 4.931], [-1.553, 2.502, 5.822], [1.553, 5.577, 5.832], [1.553, 2.502, 5.821], [-1.553, 5.577, 5.832], [-1.552, 4.983, 7.61], [1.554, 4.983, 7.61], [-1.552, 3.087, 7.633], [1.554, 3.087, 7.633], [0.0, 5.572, 8.517], [0.0, 0.599, 8.517], [0.002, 7.468, 8.515], [0.002, 2.495, 8.515], [0.001, 4.987, 10.286], [0.001, 9.961, 10.286], [0.003, 8.073, 10.345], [0.003, 3.1, 10.345], [1.554, 5.594, 11.165], [-1.552, 5.594, 11.165], [1.556, 2.558, 11.284], [-1.55, 2.558, 11.284], [1.548, 5.394, 13.19], [-1.558, 5.394, 13.19], [-0.004, 2.943, 14.064], [-0.004, 7.916, 14.064], [-0.007, 0.207, 14.982], [-0.007, 5.18, 14.982], [-1.56, 4.253, 15.321], [1.546, 4.253, 15.321], [1.546, 6.623, 16.186], [-1.56, 6.623, 16.186], [-0.006, 4.108, 17.127], [-0.006, 9.081, 17.127], [-0.006, 1.469, 18.02], [-0.006, 6.443, 18.02], [-1.559, 5.52, 18.37], [1.547, 5.52, 18.37], [-1.559, 2.874, 19.268], [1.547, 2.874, 19.268], [-0.004, 5.338, 20.179], [-0.004, 0.365, 20.179], [-0.005, 2.69, 21.076], [-0.005, 7.663, 21.076], [-1.557, 6.74, 21.426], [1.549, 6.74, 21.426], [-1.557, 4.104, 22.322], [1.549, 4.104, 22.322]]}, "structure_relaxed_in_r2scan": {"lattice_angstrom": [[3.106, 4.974, 0.0], [-3.106, 4.974, 0.0], [-0.001, 4.82, 39.437]], "species": ["Nb", "Nb", "B", "B", "B", "B", "Nb", "Nb", "Nb", "Nb", "Al", "Al", "N", "N", "N", "N", "Al", "Al", "Al", "Al", "N", "N", "N", "N", "Al", "Al", "Al", "N", "Al", "N", "Al", "N", "Al", "N", "Al", "N", "Al", "N", "Al", "N", "Al", "N", "Al", "N", "Al", "N", "Al", "N", "Al", "N", "Al", "N", "Al", "N", "Al", "N", "Al", "N", "Al", "N", "Al", "N", "Al", "N", "Al", "N", "Al", "Al", "N", "N", "N", "N", "Al", "Al", "Al", "Al", "N", "N", "N", "N", "Al", "Al", "Nb", "Nb", "Nb", "Nb", "B", "B", "B", "B", "Nb", "Nb", "Nb", "Nb", "B", "B", "B", "B", "Nb", "Nb", "Nb", "Nb", "B", "B", "B", "B", "Nb", "Nb"], "cartesian_positions_angstrom": [[-0.002, 6.646, -16.192], [-0.002, 1.672, -16.192], [-0.002, 8.965, -15.278], [-0.002, 3.991, -15.278], [-1.555, 3.084, -14.958], [1.551, 3.084, -14.958], [1.551, 5.389, -14.081], [-1.555, 5.389, -14.081], [-0.002, 2.875, -13.16], [-0.002, 7.849, -13.16], [-0.001, 0.096, -11.304], [-0.001, 5.069, -11.304], [-0.001, 3.13, -11.144], [-0.001, 8.104, -11.144], [-1.554, 5.598, -10.324], [1.552, 5.598, -10.324], [1.552, 7.482, -10.297], [-1.554, 7.482, -10.297], [-1.554, 4.988, -8.534], [1.552, 4.988, -8.534], [1.552, 3.092, -8.508], [-1.553, 3.092, -8.508], [-0.0, 5.576, -7.628], [-0.0, 0.603, -7.628], [-0.0, 7.475, -7.619], [-0.0, 2.501, -7.619], [-0.0, 4.988, -5.834], [-0.0, 3.089, -5.825], [-0.0, 0.015, -5.834], [-0.0, 8.063, -5.825], [-1.553, 2.501, -4.931], [1.553, 5.576, -4.931], [1.553, 2.501, -4.931], [-1.553, 5.576, -4.931], [1.553, 4.988, -3.138], [1.553, 3.089, -3.138], [-1.553, 4.988, -3.138], [-1.553, 3.089, -3.138], [0.0, 2.501, -2.242], [0.0, 0.602, -2.242], [0.0, 7.475, -2.242], [0.0, 5.576, -2.242], [0.0, 0.014, -0.448], [0.0, 8.062, -0.448], [0.0, 4.988, -0.448], [0.0, 3.089, -0.448], [1.553, 2.501, 0.448], [-1.553, 5.576, 0.448], [-1.553, 2.501, 0.448], [1.553, 5.576, 0.448], [-1.553, 4.988, 2.242], [-1.553, 3.089, 2.242], [1.553, 4.988, 2.242], [1.553, 3.089, 2.242], [0.0, 7.475, 3.138], [0.0, 5.576, 3.138], [0.0, 2.501, 3.138], [0.0, 0.602, 3.138], [0.0, 4.988, 4.931], [0.0, 3.089, 4.931], [0.0, 0.014, 4.931], [0.0, 8.062, 4.931], [-1.553, 2.504, 5.834], [1.553, 5.579, 5.825], [1.553, 2.504, 5.834], [-1.553, 5.579, 5.825], [-1.553, 4.996, 7.619], [1.553, 4.996, 7.619], [-1.553, 3.097, 7.628], [1.552, 3.097, 7.628], [-0.0, 5.589, 8.508], [-0.0, 0.615, 8.508], [-0.0, 7.485, 8.533], [-0.0, 2.512, 8.533], [-0.001, 5.01, 10.298], [-0.001, 9.984, 10.298], [-0.001, 8.1, 10.324], [-0.001, 3.127, 10.324], [1.552, 5.632, 11.144], [-1.554, 5.632, 11.144], [1.552, 2.599, 11.3], [-1.554, 2.599, 11.3], [1.551, 5.398, 13.164], [-1.555, 5.398, 13.164], [-0.002, 2.899, 14.092], [-0.002, 7.872, 14.092], [-0.002, 0.222, 14.965], [-0.002, 5.195, 14.965], [-1.555, 4.281, 15.294], [1.551, 4.281, 15.294], [1.55, 6.604, 16.195], [-1.555, 6.604, 16.195], [-0.002, 4.098, 17.121], [-0.002, 9.072, 17.121], [-0.002, 1.427, 18.024], [-0.002, 6.401, 18.024], [-1.556, 5.487, 18.362], [1.55, 5.487, 18.362], [-1.556, 2.831, 19.266], [1.55, 2.831, 19.266], [-0.003, 5.3, 20.18], [-0.003, 0.326, 20.18], [-0.003, 2.643, 21.082], [-0.003, 7.616, 21.082], [-1.556, 6.703, 21.42], [1.55, 6.703, 21.42], [-1.556, 4.027, 22.326], [1.55, 4.027, 22.326]]}}], "notes_on_the_results": {"notes": ["the search could add or remove atoms at the chemical potentials given, as if from a reservoir, and the interface energy includes what that gained; had the two crystals been their only source, with pure elements left over, the same cells would give 3.18 J/m², or less if those elements reacted in turn"]}, "run_times": ["structure search with the learned potential PET-MAD, 4 runs (108 to 235 atoms): 408 to 1,096 s each on 16 vCPUs (AMD EPYC).", "r²SCAN relaxation in our DFT code, 2 runs (108 to 235 atoms): 141 to 198 s each on 16 vCPUs (AMD EPYC).", "r²SCAN single point in our DFT code (235 atoms): 841 s on 16 vCPUs (AMD EPYC).", "r²SCAN single point in our DFT code (108 atoms): 84 s on 16 vCPUs (AMD EPYC)."]}